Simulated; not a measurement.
{"formula": "CeCoGa", "space_group": "C2/m", "property": "plasma frequency and Fermi velocity", "method": {"name": "r²SCAN", "program": "The DFT code and BoltzTraP2 26.3.1", "known_error": "In our tests on 28 metals, its plasma frequencies missed the measured ones by 13% in the median and were mostly too high, most of all in the magnets Fe and FeSn, at 1.7 and 2.6 times the measured."}, "notes": ["BoltzTraP2 interpolated the bands from 516 irreducible k-points. The sums over the Fermi surface are at 300 K, without spin–orbit coupling. The plasma frequency is Drude's, unscreened. All electrons are taken to have one mean free path λ, which isn't calculated. Correlations that make electrons heavier are left out.", "Where Ce's 4f states lie at the Fermi level, their correlation can make the real velocity and plasma frequency far lower.", "The remaining notes are on the crystal's structure and ground state.", "r²SCAN leaves the 4f electron of trivalent Ce at the Fermi level, which can make an insulator a metal. A partly filled 4f shell has several states in r²SCAN, and a calculation can end in one that is up to 0.1 eV per atom above the lowest."], "caution": "The crystal's structure or ground state is in some doubt; see the notes after the results.", "values": {"plasma_frequency_eV": 1.81, "rms_fermi_velocity_1e5_m_per_s": 1.9, "resistivity_times_mean_free_path_1e-16_ohm_m2": 30.3, "lowest_plasma_frequency_eV": 1.72, "highest_plasma_frequency_eV": 1.94, "resistivity_times_mean_free_path_along_best_axis_1e-16_ohm_m2": 27.6, "resistivity_times_mean_free_path_along_worst_axis_1e-16_ohm_m2": 32.5}, "structure": {"cell": {"a": 11.196, "b": 4.409, "c": 4.667, "beta": 109.19}, "sites": [["Ce", "4i", 0.1292, 0, 0.3504], ["Co", "4i", 0.1878, 0, 0.8287], ["Ga", "4i", 0.4154, 0, 0.1673]], "relaxed_in": "r²SCAN", "starting_structure": "a calculated one from the Materials Project"}, "ground_state": {"method": "r²SCAN", "program": "dft", "energy_above_hull_meV_per_atom": 0, "magnetic_order": "none"}, "notes_on_the_results": {"notes": ["The plasma frequency is 1.94 eV at 24° from the normal to the ab plane, 1.74 along b and 1.72 at 4° from [10−1], with a root mean square of 1.81. On their own k-mesh, these sums have 0.63 states per eV and atom at the Fermi level.", "The resistivity times λ is 27.6 × 10⁻¹⁶ Ω m² at 6° from the normal to the ab plane, 31.3 along b and 32.5 at 6° from a, with a harmonic mean of 30.3.", "The remaining notes are on the crystal's structure and ground state.", "Learned potentials relaxed some other structures of this formula and put them higher, and DFT didn't calculate them, so one may still be lower."]}, "run_times": {"this_property": ["r²SCAN single point with band energies, 3 runs (6 atoms, 420 k-points): from 15 s (bands at 216 k-points) to 18 s (bands at 516 k-points) on 16 vCPUs (AMD EPYC), summing to 50 s.", "BoltzTraP2, band interpolation and Boltzmann transport, 2 runs (6 atoms, 8 bands): 3 s (216 irreducible k-points) and 4 s (516 irreducible k-points) on 4 vCPUs (AMD EPYC).", "Together these used 14 vCPU-minutes."]}}